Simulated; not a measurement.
{"material": "amorphous Hf₃₉La₃₁Zr₃₀ oxynitride with 38% N", "family": "amorphous high-κ oxides", "design": {"base": "Zr", "second": "La", "second_percent": 31, "third": "Hf", "third_percent": 39, "fourth": null, "fourth_percent": 0, "nitrogen": 38}, "nominal_atomic_percent": {"Hf": 15.29, "La": 12.15, "N": 23.1, "O": 37.69, "Zr": 11.76}, "method": "One cell of this glass, which learned potentials quenched from the melt and DFT then relaxed. One cell's values scatter about the glass's. Springs kept the hot anions from pairing. So fast a quench leaves more disorder than a real glass has, and the composition may really crystallise or unmix. VASP then calculated the cells in r²SCAN+rVV10 at one k-point, without spin. A cell counts as relaxed if no force is over 0.15 eV/Å. A learned potential proposes how the ions follow a strain or a field, and directions in which it slides are pinned. That can leave one cell's modulus a fifth too high. The moduli are Voigt's averages, an upper bound. Neighbours are counted within 1.32 times the cation's usual distance to its three nearest anions, and their means are over the cations. The mean bond length averages each kind of bond's median. The formation energy is from the elements' crystals and molecules, whose runs had their own cutoff and k-meshes, with no correction. The electrons' responses are plain r²SCAN's. The spectrum is of independent electrons on a finer mesh, with the empty bands raised by HSE06's shift. Tauc's line is fitted where α is 30,000 to 200,000 per cm, and no gap is given where it ends well below the cells' lowest transitions. The index is at 633 nm, from ε∞ in a finite field, with that spectrum's dispersion.", "check_against_measurements": {"summary": "Against measurements on dense films and bulk glasses of oxides and oxynitrides, this method's mean error, and its root-mean-square error in a change, were: density 1% low and 5% (45 cases); Young's modulus 18% low and 21% (29 cases); index 1% high and 3% (34 cases); dielectric constant κ 3% low and 37% (76 cases); Tauc gap 13% low and 23% (31 cases, and 1 with no value). Over amorphous materials of all sorts, they were 1% high and 2% for 50 bond lengths, and 1% high and 13% for 53 coordination numbers. No formation energy or thermal conductivity was compared.", "properties": {"density": {"bar": "met", "least_change_taken_as_resolved": "12%"}, "Young's modulus": {"bar": "missed, with an error in a change of 21% (23% among films), against a bar of 11% and 64% for predicting no change", "least_change_taken_as_resolved": "26%"}, "refractive index": {"bar": "missed, with an error in a change of 4.1% among films, against a bar of 3.5% and 19% for predicting no change", "least_change_taken_as_resolved": "7%"}, "dielectric constant κ": {"bar": "missed, with an error in a change of 37% (45% among films), against a bar of 15% and 90% for predicting no change", "least_change_taken_as_resolved": "57%"}, "Tauc gap": {"bar": "missed, with an error in a change of 23%, against a bar of 9% and 39% for predicting no change", "least_change_taken_as_resolved": "26%"}, "mean bond length": {"bar": "missed, with an error in a change of 2.7% among films, against a bar of 2% and 22% for predicting no change", "least_change_taken_as_resolved": "4%"}, "mean coordination number": {"bar": "missed, with an error in a change of 13% (15% among films), against a bar of 10% and 69% for predicting no change", "least_change_taken_as_resolved": "17%"}}}, "known_limit": "In the comparison with measurements, five of nine films with much La or Zr had a calculated κ of 1.6 to 1.8 times the measured one, though two of LaLuO₃ had a third too little. So a rise in κ that comes from adding either may not be real.", "atoms_in_the_cell": {"Hf": 15, "La": 12, "N": 22, "O": 37, "Zr": 11}, "density_g_per_cm3": 7.285, "youngs_modulus_gpa": 118.246, "mean_coordination": 5.947, "mean_bond_length_angstrom": 2.276, "formation_energy_ev_per_atom": -2.927, "static_dielectric_constant": 22.032, "refractive_index": 2.359, "tauc_gap_ev": 3.499, "bulk_modulus_gpa": 113.203, "shear_modulus_gpa": 44.591, "electronic_dielectric_constant": 5.252, "hse06_gap_between_levels_at_gamma_ev": 3.22, "failures": [], "structure_from_the_learned_potential": {"cubic_cell_side_angstrom": 11.237, "positions_angstrom": {"Hf": [[10.913, 2.804, 6.035], [10.099, 1.983, 0.363], [3.394, 2.099, 10.94], [5.012, 5.222, 5.981], [8.702, 8.356, 8.312], [0.553, 7.919, 6.495], [9.69, 4.938, 9.501], [1.813, 5.269, 3.813], [0.622, 2.336, 8.855], [9.086, 7.945, 4.703], [3.262, 2.607, 5.707], [1.088, 4.751, 0.679], [3.909, 8.286, 4.517], [3.673, 10.188, 10.707], [6.545, 8.929, 3.056]], "La": [[4.235, 7.094, 1.021], [6.255, 5.322, 9.606], [4.546, 0.807, 3.092], [9.78, 4.647, 3.378], [1.302, 7.837, 9.844], [8.971, 11.164, 3.146], [6.798, 3.035, 0.712], [6.432, 10.724, 6.027], [8.566, 1.933, 8.198], [9.068, 7.673, 0.721], [2.744, 4.859, 8.691], [7.306, 10.629, 10.866]], "N": [[10.75, 3.835, 8.147], [1.204, 10.335, 6.968], [4.915, 9.895, 3.818], [7.907, 9.544, 1.644], [1.607, 3.17, 10.502], [2.376, 1.247, 4.304], [4.453, 3.793, 7.326], [3.456, 9.134, 8.992], [0.583, 3.705, 4.416], [6.73, 1.802, 6.798], [6.204, 5.543, 0.879], [9.064, 3.501, 5.644], [3.698, 0.756, 9.421], [10.7, 9.205, 4.533], [6.728, 4.939, 4.995], [10.796, 8.499, 8.245], [5.367, 7.202, 3.266], [7.684, 9.303, 4.679], [8.518, 6.774, 3.053], [10.512, 1.108, 9.853], [9.187, 7.035, 6.533], [7.027, 0.868, 3.951]], "O": [[4.878, 1.908, 1.075], [0.462, 6.004, 2.265], [1.751, 2.743, 7.13], [6.294, 6.171, 7.374], [7.999, 4.288, 8.35], [9.022, 3.6, 10.793], [0.432, 6.58, 4.778], [8.428, 1.181, 0.985], [1.655, 6.771, 7.679], [8.85, 10.469, 7.851], [6.737, 1.627, 9.682], [6.633, 8.865, 8.186], [0.884, 10.155, 10.141], [11.194, 0.793, 1.71], [4.196, 7.052, 6.119], [8.868, 9.161, 10.213], [10.897, 3.41, 1.639], [4.937, 2.708, 4.543], [1.972, 8.714, 5.087], [8.489, 6.615, 9.548], [7.698, 3.716, 2.778], [2.49, 5.911, 11.135], [5.299, 9.453, 0.244], [10.903, 1.137, 4.472], [10.781, 1.195, 7.263], [2.529, 8.883, 0.53], [4.372, 6.532, 9.273], [1.568, 10.025, 2.951], [4.111, 1.023, 6.737], [11.017, 5.851, 10.713], [2.698, 0.393, 0.791], [2.224, 3.876, 2.265], [11.099, 8.712, 1.405], [4.615, 3.451, 10.007], [4.348, 9.523, 6.492], [2.7, 7.131, 3.154], [3.205, 4.677, 5.079]], "Zr": [[0.998, 10.39, 0.969], [1.015, 2.206, 3.097], [4.872, 7.986, 7.885], [10.839, 10.586, 8.44], [8.091, 5.261, 6.546], [0.991, 10.748, 4.889], [0.784, 8.091, 3.199], [7.013, 2.663, 4.886], [3.108, 10.67, 7.66], [5.208, 2.073, 8.263], [6.745, 5.698, 2.931]]}}, "structure_relaxed_by_dft": {"cubic_cell_side_angstrom": 11.251, "positions_angstrom": {"Hf": [[10.933, 2.801, 6.04], [10.097, 1.988, 0.358], [3.394, 2.105, 10.967], [5.005, 5.219, 5.976], [8.703, 8.349, 8.324], [0.62, 7.973, 6.531], [9.69, 4.941, 9.507], [1.813, 5.284, 3.83], [0.645, 2.333, 8.859], [9.116, 7.972, 4.713], [3.26, 2.602, 5.718], [1.077, 4.756, 0.693], [3.919, 8.294, 4.53], [3.664, 10.221, 10.731], [6.567, 8.937, 3.042]], "La": [[4.236, 7.117, 0.985], [6.273, 5.315, 9.646], [4.558, 0.803, 3.111], [9.789, 4.664, 3.382], [1.272, 7.845, 9.905], [8.991, 11.16, 3.128], [6.809, 3.014, 0.74], [6.462, 10.705, 6.044], [8.59, 1.924, 8.208], [9.098, 7.674, 0.704], [2.769, 4.876, 8.724], [7.327, 10.636, 10.855]], "N": [[10.746, 3.816, 8.168], [1.212, 10.234, 6.961], [4.959, 9.902, 3.857], [7.917, 9.558, 1.613], [1.604, 3.191, 10.512], [2.374, 1.252, 4.324], [4.466, 3.798, 7.344], [3.481, 9.148, 9.022], [0.567, 3.728, 4.429], [6.744, 1.765, 6.801], [6.227, 5.546, 0.881], [9.072, 3.503, 5.653], [3.677, 0.768, 9.434], [10.724, 9.237, 4.51], [6.729, 4.935, 4.987], [10.799, 8.491, 8.249], [5.373, 7.225, 3.245], [7.731, 9.348, 4.643], [8.509, 6.809, 3.071], [10.514, 1.105, 9.859], [9.133, 7.045, 6.539], [7.045, 0.886, 3.924]], "O": [[4.896, 1.861, 1.068], [0.451, 6.012, 2.291], [1.752, 2.773, 7.134], [6.273, 6.164, 7.381], [8.009, 4.298, 8.356], [9.019, 3.596, 10.798], [0.455, 6.631, 4.805], [8.43, 1.17, 0.962], [1.706, 6.822, 7.73], [8.85, 10.475, 7.859], [6.747, 1.641, 9.683], [6.637, 8.873, 8.197], [0.902, 10.182, 10.14], [11.175, 0.792, 1.709], [4.195, 7.054, 6.125], [8.921, 9.178, 10.213], [10.905, 3.412, 1.644], [4.944, 2.706, 4.559], [1.999, 8.759, 5.049], [8.489, 6.63, 9.58], [7.716, 3.728, 2.78], [2.463, 5.942, 11.166], [5.292, 9.498, 0.263], [10.909, 1.165, 4.46], [10.86, 1.158, 7.268], [2.53, 8.911, 0.532], [4.405, 6.552, 9.344], [1.568, 10.05, 2.935], [4.11, 1.023, 6.76], [11.0, 5.854, 10.754], [2.662, 0.418, 0.782], [2.22, 3.895, 2.284], [11.126, 8.71, 1.37], [4.607, 3.452, 10.022], [4.354, 9.523, 6.512], [2.713, 7.125, 3.167], [3.205, 4.666, 5.094]], "Zr": [[0.976, 10.426, 0.958], [1.001, 2.211, 3.102], [4.877, 7.981, 7.9], [10.837, 10.585, 8.456], [8.074, 5.275, 6.551], [0.994, 10.761, 4.881], [0.804, 8.109, 3.188], [7.033, 2.647, 4.895], [3.107, 10.661, 7.665], [5.21, 2.073, 8.27], [6.751, 5.713, 2.931]]}}, "run_times": ["melt and quench on the learned potential PET-MAD-S 1.6 (with VASP's single points, to correct its pressure), 6 runs (97 to 102 atoms): 8,054 to 9,071 s each on 4 vCPUs (AMD EPYC).", "r²SCAN+rVV10 relaxation in VASP, 6 runs (97 to 102 atoms): 474 to 3,366 s each on 16 vCPUs (AMD EPYC).", "r²SCAN response to a field in VASP, 4 runs (97 to 102 atoms): 3,848 to 6,515 s each on 16 vCPUs (AMD EPYC).", "r²SCAN+rVV10 force constants in VASP, 4 runs (97 to 102 atoms): 832 to 1,447 s each on 16 vCPUs (AMD EPYC, Intel Xeon).", "r²SCAN+rVV10 elastic constants in VASP, 6 runs (97 to 102 atoms): 1,630 to 5,291 s each on 16 vCPUs (AMD EPYC).", "HSE06 levels in VASP, 4 runs (97 to 102 atoms): 519 to 688 s each on 16 vCPUs (AMD EPYC).", "r²SCAN optical spectrum in VASP, 4 runs (97 to 102 atoms): 978 to 2,301 s each on 16 vCPUs (AMD EPYC)."]}